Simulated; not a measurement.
{"formula": "Rb2MnS2", "space_group": "Ibam", "property": "band gap", "method": {"name": "HSE06, without phonons or spin–orbit coupling", "program": "dft", "known_error": "In our tests on eight chalcogenides of divalent manganese, HSE06 missed the measured gap by 0.3 eV on average, and was about 1 eV too narrow in the one oxide."}, "notes": ["HSE06's band edges were sought on its k-mesh, at points where the ground state's bands lie at or near their edges, and where its own levels pointed to a narrower gap. So a place that symmetry doesn't fix is usually taken from those bands, and is only rough.", "Excitations within a partly filled d shell can absorb light far below this gap.", "Coordinates of k are in the reciprocal axes of the conventional cell.", "The remaining notes are on the crystal's structure and ground state.", "r²SCAN+rVV10 can choose the wrong magnetic order, or give one to a crystal that really has none."], "structure": {"cell": {"a": 7.072, "b": 13.127, "c": 6.184}, "sites": [["Rb", "8j", 0.1561, 0.3516, 0], ["Mn", "4a", 0, 0, 0.25], ["S", "8j", 0.1856, 0.0997, 0]], "relaxed_in": "r²SCAN+rVV10", "starting_structure": "a measured one from the Crystallography Open Database"}, "values": {"band_gap_eV": 3.46, "gap_type": "indirect", "valence_top_at": "near k = (0, 0, 0.4)", "conduction_bottom_at": "Γ", "least_direct_gap_eV": 3.61, "least_direct_gap_at": "Γ"}, "ground_state": {"method": "r²SCAN+rVV10", "program": "dft", "energy_above_hull_meV_per_atom": 0, "band_gap_eV": 2.64, "magnetic_order": "antiferromagnetic"}, "run_times": {"this_property": ["HSE06 single point with band energies (10 atoms, 32 k-points, bands at 5 k-points, spin-polarised): 53 s on 16 vCPUs (AMD EPYC)."]}}